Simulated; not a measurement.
{"formula": "ZrNiGa", "space_group": "P-62m", "property": "vacancy", "of": {"defect": "Ga vacancy", "charge": 0}, "method": {"name": "r²SCAN supercell, relaxed in a fixed cell", "program": "dft", "known_error": "In 25 pure metals the vacancy's energy was 0.3 eV from the measured one on average and up to 1.1 eV off; no alloy or metallic compound was checked, and of magnetic compounds only two oxides, whose O vacancies were 0.3 and 0.9 eV too high."}, "notes": ["It is in a supercell of 54 atoms that repeats every 9.7 Å.", "In the compound the chemical potential of Ga is at most its element's, and wherever it is lower, the vacancy costs less by as much."], "caution": "Some of these results are doubtful; see the notes after them.", "structure": {"cell": {"a": 6.851, "c": 3.441}, "sites": [["Zr", "3f", 0.4032, 0, 0], ["Ni", "1a", 0, 0, 0], ["Ni", "2d", "1/3", "2/3", 0.5], ["Ga", "3g", 0.7415, 0, 0.5]], "relaxed_in": "r²SCAN", "starting_structure": "a calculated one from the Materials Project"}, "values": {"formation_energy_with_its_atom_put_in_its_element_eV": 3.05, "the_same_with_no_atom_moved_eV": 3.25, "element_as": "α-Ga (space group Cmce)", "change_of_net_moment_muB": 0.0}, "ground_state": {"method": "r²SCAN", "program": "dft", "energy_above_hull_meV_per_atom": 0, "magnetic_order": "none"}, "notes_on_the_results": {"notes": ["Relaxing moves the nearest atoms: 4 Ni by between 0.10 Å inwards and 0.09 Å outwards; 2 Zr by 0.08 Å inwards on average.", "A learned potential (PET-OMat) gave DFT its first guess. It finds the crystal itself ready to distort, which may be its own error, so it didn't look for other minima, and one may be lower."]}, "run_times": {"this_property": ["The learned potential PET-OMat, relaxations of a supercell with a vacancy (53 atoms, 1 defect position): 28 s on 16 vCPUs (AMD EPYC).", "r²SCAN relaxation in a fixed cell, 2 runs (3×3×3 k-mesh, 5 steps): 65 s (54 atoms) and 69 s (53 atoms) on 16 vCPUs (AMD EPYC).", "r²SCAN single point, 5 runs: from 34 s (9 atoms, 1,050 k-points) to 2.5 min (53 atoms, 175 k-points) on 16 vCPUs (AMD EPYC), summing to 6.9 min.", "r²SCAN single point (9 atoms, 162 k-points): 16 s on 4 vCPUs (AMD EPYC).", "Together these used 2.6 vCPU-hours.", "Its runs, timed or not, include those on the perfect crystal, but not any shared ones behind its element's energy."]}}